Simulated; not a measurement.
{"formula": "Ag2Au9Sn", "space_group": "P4/mmm", "property": "Mössbauer parameters", "of": {"nucleus": "119Sn"}, "method": {"name": "r²SCAN", "program": "dft", "known_error": "In our tests its isomer shifts missed 27 measured ones by 0.12 mm/s on average, and its splittings were typically a quarter off, and too large for tin(II)."}, "notes": ["The parameters are for atoms at rest. Velocities are for the γ ray of 23.87 keV. The splitting has the sign of eQVzz, for the excited level's tabulated quadrupole moment Q of −132 mb (Stone, IAEA, INDC(NDS)-0833, 2021).", "The isomer shift is against CaSnO₃ or SnO₂, from the density at the nucleus by a straight line that is fitted to the measured shifts of 27 sites. How well it ranks similar crystals hasn't been tested.", "Spin–orbit coupling is left out, which can move the gradients at and beside Au and Sn. In our tests it moved some heavy elements' by next to nothing, and Bi's in Bi₂Se₃ by over half."], "values": {"sites": {"Sn": {"isomer_shift_mm_per_s": 2.24, "quadrupole_splitting_mm_per_s": -0.18, "Vzz_1e21_V_per_m2": 2.17, "asymmetry": 0, "Vzz_axis": "along c"}}}, "structure": {"cell": {"a": 4.168, "c": 12.398}, "sites": [["Ag", "2g", 0, 0, 0.3376], ["Au", "1c", 0.5, 0.5, 0], ["Au", "2e", 0, 0.5, 0.5], ["Au", "2h", 0.5, 0.5, 0.3376], ["Au", "4i", 0, 0.5, 0.1739], ["Sn", "1a", 0, 0, 0]], "relaxed_in": "r²SCAN", "starting_structure": "a calculated one from the Alexandria database"}, "ground_state": {"method": "r²SCAN", "program": "dft", "energy_above_hull_meV_per_atom": 36, "magnetic_order": "none"}, "notes_on_the_results": {"notes": ["At Sn, a coarser mesh of k-points changes the quadrupole splitting by 0.04 mm/s.", "By Löwdin's projections, Sn's valence shell holds 1.70 s and 2.91 p electrons, of which the p orbital along the axis of Vzz holds 0.98 electrons, and the two across it 0.96 each on average. These counts move charge from anions to cations, so they compare only between sites with like neighbours, and to about 0.03 electron. In our tests an imbalance of under 0.2 electron followed the gradient poorly. In a few test crystals an s electron was worth about +3.6 mm/s of shift, and a p electron −0.4."]}, "run_times": {"this_property": ["r²SCAN single point with electric field gradients (12 atoms, 864 k-points): 11 s on 16 vCPUs (AMD EPYC).", "r²SCAN single point with electric field gradients (12 atoms, 392 k-points): 21 s on 4 vCPUs (AMD EPYC).", "r²SCAN single point (12 atoms, 392 k-points): 30 s on 4 vCPUs (AMD EPYC).", "Together these used 6.3 vCPU-minutes."]}}